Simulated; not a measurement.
{"formula": "Ca2ZnO3", "space_group": "Immm", "property": "phonon spectrum", "method": {"name": "harmonic phonons by finite displacements in r²SCAN", "program": "Our DFT code for the forces and phonopy 4.13 for the interpolation, with our own scripts for the force constants and sums", "known_error": "In our tests of r²SCAN, 11 of 136 crystals with a measured structure had an imaginary mode, and in 7 crystals whose lowest mode was at 20i to 73i cm⁻¹, VASP's lay within 9 cm⁻¹ of it."}, "notes": ["The force constants are from frozen waves at 12 distinct wavevectors, on a superlattice that is at least 11 Å across.", "The LO–TO splitting is from Born charges and ε∞ found by perturbation theory in our DFT code with r²SCAN.", "The optical frequencies at Γ are without the shift of the longitudinal modes.", "The zone's boundary is listed only where a wave doubles the cell.", "The dispersion's lines are in the reciprocal axes of the conventional cell, and run from Γ up to the wave that doubles the primitive cell. A point with * is interpolated, which is least sure for the lowest branches, and can make a real mode imaginary. At ζ = 0 the longitudinal modes have their shift for that direction.", "A negative frequency is an imaginary one.", "Wavevectors q are in the reciprocal axes of the conventional cell.", "The remaining notes are on the crystal's structure and ground state.", "The gap in r²SCAN is typically 20 to 30% too narrow, by our tests."], "caution": "Some of these results are doubtful; see the notes after them.", "values": {"has_imaginary_modes": true, "most_imaginary_frequency_cm-1": -127, "most_imaginary_at": "Γ", "highest_frequency_cm-1": 593, "optical_frequencies_at_gamma_cm-1": [-127, 102, 187, 209, 238, 249, 256, 269, 282, 321, 398, 408, 423, 428, 475], "highest_longitudinal_frequency_at_gamma_cm-1": 593, "frequencies_at_zone_boundary_cm-1": {"q = (0, 0, 1)": [-119, 69, 113, 137, 152, 159, 180, 200, 231, 254, 273, 303, 318, 377, 426, 429, 522, 564], "q = (1/2, 0, 1/2)": [-113, 113, 157, 185, 200, 204, 230, 236, 253, 291, 325, 358, 380, 384, 389, 436, 442, 511], "q = (0, 1/2, 1/2)": [86, 105, 115, 126, 143, 182, 186, 227, 233, 264, 302, 304, 362, 375, 426, 465, 507, 540], "q = (1/2, 1/2, 0)": [91, 114, 116, 143, 209, 219, 254, 258, 258, 316, 358, 366, 381, 389, 424, 427, 427, 524]}, "dispersion_cm-1": {"(ζ, 0, 0)": {"ζ = 0": [-127, 0, 0, 0, 126, 187, 209, 238, 249, 269, 282, 321, 373, 398, 408, 423, 475, 587], "ζ = 1/4*": [-113, 76, 110, 140, 199, 218, 240, 242, 250, 271, 288, 316, 393, 402, 403, 406, 449, 569], "ζ = 1/2": [-113, 112, 160, 187, 194, 202, 230, 250, 250, 281, 328, 371, 380, 380, 389, 431, 436, 515], "ζ = 3/4*": [-109, 118, 127, 142, 148, 168, 228, 253, 282, 283, 302, 334, 346, 380, 415, 424, 498, 499], "ζ = 1": [-119, 69, 113, 137, 152, 159, 180, 200, 231, 254, 273, 303, 318, 377, 426, 429, 522, 564]}, "(0, ζ, 0)": {"ζ = 0": [0, 0, 0, 102, 122, 187, 209, 238, 256, 269, 282, 321, 333, 398, 423, 428, 475, 568], "ζ = 1/4*": [68, 69, 101, 105, 132, 181, 184, 238, 259, 278, 290, 308, 346, 388, 427, 440, 495, 550], "ζ = 1/2": [85, 106, 123, 138, 151, 152, 160, 237, 261, 275, 288, 308, 343, 375, 426, 469, 507, 537], "ζ = 3/4*": [-54, 76, 130, 134, 146, 155, 170, 233, 247, 257, 282, 301, 321, 375, 428, 439, 514, 563], "ζ = 1": [-119, 69, 113, 137, 152, 159, 180, 200, 231, 254, 273, 303, 318, 377, 426, 429, 522, 564]}, "(0, 0, ζ)": {"ζ = 0": [-127, 0, 0, 0, 102, 187, 225, 238, 249, 256, 269, 321, 398, 408, 423, 428, 434, 593], "ζ = 1/4*": [-125, 12, 35, 64, 102, 193, 217, 233, 235, 257, 280, 316, 392, 396, 413, 429, 459, 591], "ζ = 1/2": [-123, 37, 71, 102, 122, 198, 200, 209, 223, 257, 292, 302, 362, 385, 420, 429, 487, 583], "ζ = 3/4*": [-120, 60, 107, 108, 160, 179, 187, 190, 226, 255, 284, 300, 332, 379, 424, 429, 510, 571], "ζ = 1": [-119, 69, 113, 137, 152, 159, 180, 200, 231, 254, 273, 303, 318, 377, 426, 429, 522, 564]}}, "density_of_states": {"bin_width_cm-1": 40, "percent_of_modes": [0, 2, 8, 9, 8, 10, 10, 10, 7, 10, 9, 4, 4, 4, 1], "percent_imaginary": 3.5}, "mean_frequency_cm-1": null, "zero_point_energy_meV_per_atom": null, "vibrational_entropy_J_per_K_mol_atoms": null, "isochoric_heat_capacity_J_per_K_mol_atoms": null}, "structure": {"cell": {"a": 3.251, "b": 4.703, "c": 9.702}, "sites": [["Ca", "4i", 0, 0, 0.3353], ["Zn", "2a", 0, 0, 0], ["O", "2d", 0.5, 0, 0.5], ["O", "4j", 0.5, 0, 0.1529]], "relaxed_in": "r²SCAN", "starting_structure": "a calculated one from the Alexandria database"}, "ground_state": {"method": "r²SCAN", "program": "our DFT code", "energy_above_hull_meV_per_atom": 90, "magnetic_order": "none"}, "notes_on_the_results": {"notes": ["There are imaginary modes at 8 of the 12 wavevectors that were calculated. The lowest calculated mode is 127i cm⁻¹ at Γ. It has 52% of its kinetic energy on O and 46% on Zn, and moves the atoms mostly along b. O moves furthest. So the crystal would distort at 0 K, unless zero-point motion prevents it. Heat can make such a structure stable, which harmonic phonons can't show.", "The sums over the modes don't count as values, since they need every mode to be real. With every imaginary mode, which is 3.5% of all, taken as a real one of the same size, the sums over the zone give a mean frequency of 282 cm⁻¹, a zero-point energy of 52.4 meV per atom, and at 298 K an entropy of 22.9 and a heat capacity of 21.0 J/(K·mol of atoms).", "The remaining notes are on the crystal's structure and ground state.", "The crystal's relaxation began in space group C2/m with 6 atoms in the primitive cell, and ended within 0.03 Å of the higher symmetry of space group Immm."]}, "run_times": {"this_property": ["Our DFT code, r²SCAN single point, 32 runs: from 9 s (6 atoms, 256 k-points) to 21 s (12 atoms, 128 k-points) on 4 vCPUs (AMD EPYC), summing to 9.1 min.", "Our DFT code, r²SCAN single point, 32 runs (24 atoms, 64 k-points): 9 to 18 s each on 16 vCPUs (AMD EPYC), summing to 6.5 min.", "Our DFT code, r²SCAN DFPT permittivity and Born charges with their ground state (6 atoms, 128 k-points, further k-points of its own for the field's response): 17 s on 4 vCPUs (AMD EPYC).", "phonopy, phonon spectrum and thermal properties from given force constants (6 atoms): 4 s on 4 vCPUs (AMD EPYC).", "phonopy, phonon density of states from given force constants (6 atoms): 3 s on 4 vCPUs (AMD EPYC).", "phonopy, phonon dispersion from given force constants (6 atoms): 2 s on 4 vCPUs (AMD EPYC).", "Together these used 2.4 vCPU-hours."]}}